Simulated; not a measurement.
{"formula": "Cu3Al", "space_group": "Pmmn", "property": "surface energy and work function", "of": {"face": "(0 0 1)", "termination": "CuAl, with 2 Cu at 0.77 Å beneath it as cut"}, "method": {"name": "r²SCAN on a slab", "program": "dft", "known_error": "In our r²SCAN tests, work functions were 0.2 eV too low on average and up to 0.7 (37 faces of 16 crystals), and five elements' mean surface energies within 21% of measurement; compounds' are untested."}, "notes": ["The surface stress is rough: in our test on one face of a metal, it went from 0.8 to 1.9 N/m with the mesh and the thickness.", "The cut breaks 37.3 Cu–Al (2.57 to 2.59 Å) and 18.6 Cu–Cu (2.60 Å) bonds per nm², for the two new faces together.", "The slab is bare and stoichiometric. A learned potential (PET-OMat) chose its cut and starting positions, from which r²SCAN relaxed it. A reconstruction may have been missed, and no other thickness was tried."], "values": {"surface_energy_J_per_m2": 1.46, "work_function_eV": 4.48, "tensile_surface_stress_averaged_over_directions_N_per_m": 1.1, "outer_atoms_move_out_from_slab_middle_A": {"Cu": -0.16, "Al": -0.12}}, "structure": {"origin_choice": 2, "cell": {"a": 4.189, "b": 5.12, "c": 4.492}, "sites": [["Cu", "2a", 0.25, 0.25, 0.1663], ["Cu", "4e", 0.25, 0.0009, 0.6629], ["Al", "2b", 0.25, 0.75, 0.1635]], "relaxed_in": "r²SCAN", "starting_structure": "a calculated one from the Materials Project", "slab": {"atoms": 24, "thickness_A": 13.5, "surface_cell": {"a": 4.19, "b": 5.12, "gamma": 90.0}}}, "ground_state": {"method": "r²SCAN", "program": "dft", "energy_above_hull_meV_per_atom": 0, "magnetic_order": "none"}, "notes_on_the_results": {"notes": ["Another cut of this face gives 1.45 J/m²."]}, "run_times": {"this_property": ["The learned potential PET-OMat, first guess at the structure, which DFT may not use (8 atoms): 12 s on 4 vCPUs (AMD EPYC).", "The learned potential PET-OMat, screening and relaxations of candidate slabs, 3 runs (at most 112 atoms): from 24 s (1 face) to 87 s (12 faces) on 16 vCPUs (AMD EPYC), summing to 2.6 min.", "r²SCAN relaxation in a fixed cell, 6 runs (cell with vacuum, 4 steps): from 55 s (24 atoms, 72 k-points) to 11 min (48 atoms, 45 k-points) on 16 vCPUs (AMD EPYC), summing to 21 min.", "r²SCAN single point, 10 runs: from 8 s (8 atoms, 2,145 k-points) to 4.1 min (48 atoms, 91 k-points, cell with vacuum) on 16 vCPUs, summing to 10 min.", "Together these used 9.2 vCPU-hours.", "These runs were for 6 cuts of its faces together."]}}